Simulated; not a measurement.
{"formula": "Ba2In3Ge", "space_group": "Pmm2", "property": "relaxed structure and formation energy", "method": {"name": "r²SCAN", "program": "dft", "known_error": "On alloys and other crystals with few anions or none in our tests, it missed measured formation enthalpies by 0.05 eV per atom and volumes by 1.5% on average. Its competing phases and elements may have used any of our builds. Put on one zero, their energies agreed within 0.13 meV per atom in nine of ten, but about one magnetic run in fifty ended in another state."}, "notes": ["A learned potential took the relaxation's first steps, and DFT finished it. No distortion of lower symmetry was looked for, except any that an order of spins or orbitals brings, so the crystal may be unstable against one.", "The hull is built from a list of measured and predicted phases of these elements, in the same method. Most of those were relaxed by a learned potential and then loosely by DFT, which in a few left the potential's cell as it was.", "The states at the Fermi level are averaged over about 0.1 eV.", "A label such as Ba1 counts that element's sites, in the structure's order.", "The formation energy is relative to bcc Ba, tetragonal In and diamond Ge.", "Our list of phases has no other structure of this formula, so none was compared."], "structure": {"cell": {"a": 4.785, "b": 5.159, "c": 8.237}, "sites": [["Ba", "1a", 0, 0, 0], ["Ba", "1c", 0.5, 0, 0.4814], ["In", "1b", 0, 0.5, 0.3199], ["In", "1b", 0, 0.5, 0.6614], ["In", "1d", 0.5, 0.5, 0.8314], ["Ge", "1d", 0.5, 0.5, 0.1564]], "relaxed_in": "r²SCAN", "before_relaxation": {"source": "a calculated one from the Alexandria database", "space_group": "Pmm2", "cell": {"a": 4.85, "b": 5.142, "c": 8.308}, "sites": [["Ba", "1a", 0, 0, 0], ["Ba", "1c", 0.5, 0, 0.4806], ["In", "1b", 0, 0.5, 0.3191], ["In", "1b", 0, 0.5, 0.6612], ["In", "1d", 0.5, 0.5, 0.8314], ["Ge", "1d", 0.5, 0.5, 0.1569]]}}, "values": {"formation_energy_eV_per_atom": -0.604, "energy_above_hull_meV_per_atom": 45, "cohesive_energy_eV_per_atom": 3.13, "band_gap_eV": 0.0, "states_at_fermi_level_per_eV_per_atom": 0.4, "unenhanced_sommerfeld_coefficient_mJ_per_K2_per_mol_of_atoms": 0.95, "density_g_per_cm3": 5.65, "volume_Å3_per_atom": 33.9, "magnetic_order": "none", "dimensions_of_bonding": 3, "is_polar": true, "nearest_neighbours_Å": {"In–Ge": 2.68, "In–In": 2.77, "Ba–In": 3.69, "Ba–Ge": 3.72}, "neighbours": {"Ba1": "8 In (2 at 3.69, 4 at 3.78 and 2 at 3.80 Å) and 4 Ge at 3.75 Å", "Ba2": "2 Ge at 3.72 Å and 10 In (4 at 3.76, 4 at 3.82 and 2 at 3.87 Å)", "In1": "2 Ge at 2.75 Å, 1 In at 2.81 Å and 6 Ba (2 at 3.69 and 4 at 3.76 Å)", "In2": "3 In (2 at 2.77 and 1 at 2.81 Å) and 6 Ba (2 at 3.80 and 4 at 3.82 Å)", "In3": "1 Ge at 2.68 Å, 2 In at 2.77 Å and 6 Ba (4 at 3.78 and 2 at 3.87 Å)", "Ge": "3 In (1 at 2.68 and 2 at 2.75 Å) and 6 Ba (2 at 3.72 and 4 at 3.75 Å)"}, "lowest_mixture_of_other_formulas": [{"formula": "BaIn2", "space_group": "Imma", "share_of_atoms": 0.75, "formation_energy_eV_per_atom": -0.655, "structure_is_from": "the Materials Project"}, {"formula": "BaGe2", "space_group": "Pnma", "share_of_atoms": 0.25, "formation_energy_eV_per_atom": -0.631, "structure_is_from": "the Materials Project"}], "energy_above_that_mixture_meV_per_atom": 45}, "notes_on_the_results": {"notes": ["No lower state came from starting with parallel or opposed spins."]}, "run_times": {"relaxation_and_ground_state": ["The learned potential PET-MAD, first guess at the structure, which DFT may not use (6 atoms): 17 s on 4 vCPUs (AMD EPYC).", "r²SCAN single point, 8 runs (6 atoms): from 9 s (150 k-points, light settings) to 25 s (432 k-points) on 4 vCPUs (AMD EPYC), summing to 2.1 min.", "r²SCAN single point, 4 runs (12 atoms, spin-polarised, light settings): from 11 s to 16 s (both of those: 96 k-points) on 16 vCPUs (AMD EPYC), summing to 56 s.", "r²SCAN relaxation (6 atoms, 192 k-points, 4 steps): 24 s on 4 vCPUs (AMD EPYC).", "r²SCAN single point with band energies (6 atoms, 224 k-points, bands at 212 k-points): 12 s on 16 vCPUs (AMD EPYC).", "Together these used 29 vCPU-minutes."]}}